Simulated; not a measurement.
{"property": "XPS core-level shifts at a defect", "host": "tetragonal SrTiO₃", "formula": "SrTiO3", "space_group": "I4/mcm", "defect": "Pd on a site of Ti", "symbol": "Pd_Ti(0)", "charge": 0, "series": ["Core-level shifts of the host's atoms around a guest on a site of Ti in tetragonal SrTiO₃"], "method": "Every value is calculated by DFT, and not measured, in the plane-wave PAW program VASP 6.6.1. The cell has 130 sites, on a lattice from r²SCAN in our DFT code, with one mean-value k-point, a cutoff of 410 eV and the PAW files O, Pd, Sr_sv and Ti_sv. The start is the lowest state of this charge in an earlier search of many sites, shapes and spins, in r²SCAN and HSE06. Its relaxation is in the meta-GGA r²SCAN, as a closed shell. That state's bonds, charges and core levels are used to choose at most three atoms, within 5.5 Å of the defect. On that structure, r²SCAN, the screened hybrid HSE06 and the GGA PBEsol give each one's binding energy as the difference of two total energies (ΔSCF), without and with a whole core hole. Its electron leaves the cell, the valence electrons relax, and the atoms and the other core electrons are held. The hole has no spin, and there is no spin–orbit coupling. Such an energy holds a constant of the PAW file, so only its shift is given, from a reference in the same supercell. Our own code aligns each cell with the perfect one by its far atoms' core levels, and takes out the potential of a charged defect's images, as Kumagai and Oba's point charges (Phys. Rev. B 89, 195205) in the crystal's calculated static permittivity. Bader charges are from critic2, with the smooth valence density summed in the whole density's basins, so they can differ from all-electron ones. The warm-ups start from neutral atoms' density, which in a charged cell draws a harmless warning from VASP's mixer (BRMIX).", "definitions": "A positive shift is to a higher binding energy. It's that between two peaks of one sample, with one Fermi level, in the limit of few defects. A defect that moves the Fermi level also moves all the peaks together, which isn't counted. A charged defect's own potential is counted, with no screening by free carriers or by a nearby defect of the other sign. The initial-state part is from the Kohn–Sham core level in the ground state, and the screening part is the rest, which is negative where the electrons screen the hole better than at the reference. The final state is the one that an SCF with a closed shell reached, and there are no satellites, widths or intensities. Few atoms lie beside a dilute defect, so a shift doesn't show that its peak could be seen. A small v is a vacancy.", "lab_check": "This method missed its lab check, whose mark was a mean miss of 25%. On 36 shifts of a host's atom with one or two known bonds changed, r²SCAN's mean miss was 0.63 eV, or 56% of the measured shifts' mean size (59% in HSE06 and 52% in PBEsol). Of the 34 that were measured at 0.3 eV or more, it gave 33 the right sign and 1 almost no shift, but it gave the smaller shift of Si–H in silicon the wrong sign. All are lines of O, C, Si, Ge or As, so no metal's line was checked, and none was measured at a lone defect in a bulk crystal. They are of the same bond at a surface, at an interface or in a film, where its strain, screening and charge differ. Our shift was too large in 13 of the 14 where our defect was charged (mostly O–H), and too small in 15 of the 22 where it was neutral. On 6 shifts between two forms of a guest, mostly in heavily doped or implanted samples, r²SCAN's mean miss was 2.55 eV (89%), with every sign right. Most of that miss is from two shifts in SiO₂ between forms of opposite charge, which it made about 2.5 times too large.", "known_error": "In our tests in r²SCAN, a cell about twice as large moved 35 shifts at 16 charged defects by a mean 0.02 eV (1.5% of their mean size) and at most 0.08, and 12 shifts at 6 neutral ones by a mean 0.04 eV (6%) and at most 0.15, at a deep defect in silicon. A cutoff of 600 eV with harder PAW files for the light elements moved 20 shifts by a mean 0.01 eV (0.7%). Like atoms' core levels in the perfect cells differ by up to 0.04 eV, and mostly by under 0.01, so a shift of under 0.1 eV means little. Searching 47 defects again, with three times the random moves, found a state that was over 0.1 eV lower at 5 of their 154 stable charges (3%), all in oxides.", "notes": ["Pd's own line isn't given, as this defect is the reference for Pd's other forms in this crystal."], "lines": [{"line": "O 1s", "atom": "O4", "which": "the O whose bonds the defect changes most, or one of several such, which is on or near a site of its own, 2.0 Å from the nearest part of the defect", "neighbours_in_r²SCAN": "1 Ti at 1.94 Å, 1 Pd at 1.98 Å and 4 Sr at 2.65 to 2.86 Å", "Bader_charge_in_r²SCAN_e": -1.17, "against": "the line of O on the same kind of site in the perfect crystal", "shift_eV": {"r²SCAN": 0.28, "HSE06": 0.27, "PBEsol": 0.34}, "shift_from_the_mean_line_of_all_its_sites_eV": {"r²SCAN": 0.27, "HSE06": 0.26, "PBEsol": 0.33}, "agreement_between_methods": "The three methods agree on the sign. They span 0.07 eV, or 24% of their mean size.", "parts_in_r²SCAN_eV": {"initial_state": 0.48, "screening": -0.2}, "alignment_and_images_included_in_r²SCAN_eV": 0.03, "reference_sites_in_r²SCAN": [{"is_this_atom's": true, "share": 0.67, "neighbours": "2 Ti at 1.96 Å and 4 Sr at 2.67 to 2.85 Å", "Bader_charge_e": -1.31, "shift_from_the_mean_eV": 0.0}, {"share": 0.33, "neighbours": "2 Ti at 1.96 Å and 4 Sr at 2.76 Å", "Bader_charge_e": -1.31, "shift_from_the_mean_eV": 0.01}]}, {"line": "Sr 3d", "atom": "Sr8", "which": "of the Sr at and around the defect, the one with the largest initial-state shift, which is on or near a site of its own, 3.4 Å from the nearest part of the defect", "neighbours_in_r²SCAN": "12 O at 2.66 to 2.87 Å and 1 Pd at 3.36 Å", "Bader_charge_in_r²SCAN_e": 1.63, "against": "the line of Sr in the perfect crystal", "shift_eV": {"r²SCAN": 0.05, "HSE06": 0.06, "PBEsol": 0.06}, "agreement_between_methods": "The three methods agree that it's within 0.1 eV of zero. They span 0.01 eV.", "parts_in_r²SCAN_eV": {"initial_state": 0.05, "screening": 0.0}, "alignment_and_images_included_in_r²SCAN_eV": 0.03, "reference_sites_in_r²SCAN": [{"neighbours": "12 O at 2.67 to 2.85 Å", "Bader_charge_e": 1.63}]}], "structure_in_r²SCAN": {"shape": "One Pd lies on a 6-fold site of Ti, with 6 O at 1.98 Å.", "largest_force_eV_per_Å": 0.03, "nearest_and_most_shifted_atoms": {"columns": "atom, x, y and z (Å from the defect's middle), Bader charge (e), and initial-state shift (eV; O 1s, Sr 3d and Ti 2p) from its own site in the perfect crystal, or for one of the defect's own atoms from its reference", "rows": ["Pd1 0.000 0.000 0.000 +1.45 –", "O2 1.476 1.312 0.057 -1.17 +0.45", "O3 1.315 -1.478 -0.039 -1.17 +0.45", "O4 -1.316 1.477 0.038 -1.17 +0.48", "O5 0.011 0.062 -1.978 -1.18 +0.43", "O6 -1.480 -1.315 -0.052 -1.17 +0.48", "O7 -0.012 -0.064 1.981 -1.18 +0.47", "Sr8 -2.741 0.001 1.941 +1.63 +0.05", "Sr9 0.014 2.753 1.939 +1.63 +0.05", "Sr10 0.012 -2.753 1.939 +1.63 +0.04", "Sr11 -2.738 0.006 -1.966 +1.63 +0.04", "Sr12 0.008 -2.745 -1.960 +1.63 +0.04", "Sr13 2.762 -0.004 1.941 +1.63 +0.04", "Sr14 2.752 0.003 -1.955 +1.63 +0.04", "Sr15 0.013 2.750 -1.962 +1.63 +0.04", "Ti16 -2.759 -2.777 -0.015 +2.29 +0.03", "O17 4.215 1.448 0.041 -1.30 +0.05"]}, "primitive_cell_Å": ["-5.5178 0.0000 0.0000", "0.0000 -5.5178 0.0000", "2.7589 2.7589 3.9129"], "supercell_matrix": [[-2, 1, 0], [-1, -1, 1], [2, 1, 3]], "nearest_image_Å": 12.3}, "run_times": ["r²SCAN relaxation in VASP, with core levels and a triplet's single point (130 atoms): 2,274 s on 16 vCPUs (AMD EPYC).", "r²SCAN relaxation of the perfect cell in VASP, with core levels and Bader charges (130 atoms): 259 s on 16 vCPUs (AMD EPYC).", "r²SCAN single point in VASP, and its Bader charges in critic2, 2 runs (130 atoms): 334 to 336 s each on 16 vCPUs (AMD EPYC).", "r²SCAN single points without a core hole and with each, in VASP, from a semilocal warm-up, 3 runs (130 atoms): 279 to 718 s each on 16 vCPUs (AMD EPYC).", "HSE06 single point without a core hole, in VASP, from a semilocal warm-up, 2 runs (130 atoms): 1,200 to 1,361 s each on 16 vCPUs (AMD EPYC).", "HSE06 single point with a core hole, in VASP, from a semilocal warm-up, 5 runs (130 atoms): 799 to 1,349 s each on 16 vCPUs (AMD EPYC, Intel Xeon).", "PBEsol single points without a core hole and with each, in VASP, from a semilocal warm-up, 3 runs (130 atoms): 173 to 593 s each on 16 vCPUs (AMD EPYC).", "PBEsol single point without a core hole, in VASP, from a semilocal warm-up (130 atoms): 203 s on 16 vCPUs (AMD EPYC)."]}